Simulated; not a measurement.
{"formula": "CaCo2SiB", "space_group": "I4mm", "property": "electric field gradients and quadrupole couplings", "method": {"name": "r²SCAN", "program": "dft", "known_error": "In our tests on 74 crystals, 83 quadrupole couplings of various elements lay typically 10% from the measured ones, and within 25% four times in five, though small ones can be far off."}, "notes": ["The gradients are for atoms at rest. Vzz is the tensor's principal value of largest size. A coupling is the size of eQVzz/h, for the isotope's tabulated quadrupole moment Q (Stone, IAEA, INDC(NDS)-0833, 2021).", "The remaining notes are on the crystal's structure and ground state.", "r²SCAN puts the magnetic metals Cr, Fe and Co too low in energy beside many of their compounds, so one that has been made can seem unstable, most of all where that element is among its competing phases."], "caution": "Some of these results are doubtful; see the notes after them.", "structure": {"cell": {"a": 3.681, "c": 10.097}, "sites": [["Ca", "2a", 0, 0, 0], ["Co", "4b", 0, 0.5, 0.2304], ["Si", "2a", 0, 0, 0.3492], ["B", "2a", 0, 0, 0.6522]], "relaxed_in": "r²SCAN", "starting_structure": "a calculated one from the Open Quantum Materials Database"}, "values": {"sites": {"Ca": {"Vzz_1e21_V_per_m2": -2.42, "asymmetry": 0.0, "isotope": "43Ca", "quadrupole_coupling_size_MHz": 2.38, "highest_NQR_line_MHz": 0.511}, "Co": {"Vzz_1e21_V_per_m2": 0.79, "asymmetry": 0.4, "isotope": "59Co", "quadrupole_coupling_size_MHz": 8.06, "highest_NQR_line_MHz": 1.7}, "Si": {"Vzz_1e21_V_per_m2": 1.8, "asymmetry": 0.0}, "B": {"Vzz_1e21_V_per_m2": 1.47, "asymmetry": 0.0, "Vzz_axis": "along c", "isotope": "11B", "quadrupole_coupling_size_MHz": 1.44, "highest_NQR_line_MHz": 0.722}}}, "ground_state": {"method": "r²SCAN", "program": "dft", "energy_above_hull_meV_per_atom": 87, "magnetic_order": "none"}, "notes_on_the_results": {"notes": ["By Löwdin's projections, B's p orbital along the axis of Vzz holds 0.79 electrons, and the two across it 0.95 each on average. These counts move charge from anions to cations, so they compare only between sites with like neighbours, and to about 0.03 electron. In our tests an imbalance of under 0.2 electron followed the gradient poorly.", "At Ca, Co and Si, a coarser mesh of k-points may change the gradient by up to a quarter, or by 0.04 × 10²¹ V/m² where it is small."]}, "run_times": {"this_property": ["r²SCAN single point with electric field gradients, 2 runs (5 atoms): 34 s (3,087 k-points) and 62 s (6,561 k-points) on 4 vCPUs (Intel Xeon).", "r²SCAN single point (5 atoms, 1,600 k-points): 22 s on 4 vCPUs (Intel Xeon).", "Together these used 7.9 vCPU-minutes."]}}